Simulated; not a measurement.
{"formula": "Sr2CuZn4Si3", "space_group": "P-4m2", "property": "plasma frequency and Fermi velocity", "method": {"name": "r²SCAN", "program": "The DFT code and BoltzTraP2 26.3.1", "known_error": "In our tests on 28 metals, its plasma frequencies missed the measured ones by 13% in the median and were mostly too high, most of all in the magnets Fe and FeSn, at 1.7 and 2.6 times the measured."}, "notes": ["BoltzTraP2 interpolated the bands from 276 irreducible k-points. The sums over the Fermi surface are at 300 K, without spin–orbit coupling. The plasma frequency is Drude's, unscreened. All electrons are taken to have one mean free path λ, which isn't calculated. Correlations that make electrons heavier are left out."], "structure": {"cell": {"a": 4.201, "c": 10.588}, "sites": [["Sr", "2g", 0, 0.5, 0.2501], ["Cu", "1a", 0, 0, 0], ["Zn", "1c", 0.5, 0.5, 0.5], ["Zn", "1d", 0, 0, 0.5], ["Zn", "2g", 0, 0.5, 0.8714], ["Si", "1b", 0.5, 0.5, 0], ["Si", "2g", 0, 0.5, 0.6353]], "relaxed_in": "r²SCAN", "starting_structure": "a calculated one from the Alexandria database"}, "values": {"plasma_frequency_eV": 4.1, "rms_fermi_velocity_1e5_m_per_s": 6.47, "resistivity_times_mean_free_path_1e-16_ohm_m2": 19.9, "lowest_plasma_frequency_eV": 2.89, "highest_plasma_frequency_eV": 4.59, "resistivity_times_mean_free_path_along_best_axis_1e-16_ohm_m2": 15.8, "resistivity_times_mean_free_path_along_worst_axis_1e-16_ohm_m2": 41.1}, "ground_state": {"method": "r²SCAN", "program": "dft", "energy_above_hull_meV_per_atom": 69, "magnetic_order": "none"}, "notes_on_the_results": {"notes": ["The plasma frequency is 4.59 eV in the ab plane and 2.89 along c, with a root mean square of 4.10. On their own k-mesh, these sums have 0.29 states per eV and atom at the Fermi level.", "The resistivity times λ is 15.8 × 10⁻¹⁶ Ω m² in the ab plane and 41.1 along c, with a harmonic mean of 19.9."]}, "run_times": {"this_property": ["r²SCAN single point with band energies (10 atoms, 256 k-points, bands at 50 k-points): 20 s on 4 vCPUs (AMD EPYC).", "r²SCAN single point with band energies, 4 runs (10 atoms, 256 k-points): from 13 s (bands at 126 k-points) to 20 s (bands at 276 k-points) on 16 vCPUs (AMD EPYC), summing to 70 s.", "BoltzTraP2, band interpolation and Boltzmann transport, 3 runs (10 atoms, 5 bands): from 4 s (50 irreducible k-points) to 7 s (276 irreducible k-points) on 4 vCPUs (AMD EPYC), summing to 18 s.", "Together these used 21 vCPU-minutes."]}}